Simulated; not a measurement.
{"formula": "C17H13Cl2NO4", "space_group": "P-1", "property": "relaxed structure and formation energy", "method": {"name": "r²SCAN+rVV10", "program": "dft", "known_error": "On molecular and organic crystals with hydrogen in our tests, none with a Hubbard U, it put 14 formation energies 0.1 eV per atom below their measured enthalpies, and made volumes 5% too small, on average. Its competing phases and elements may have used any of our builds. Put on one zero, their energies agreed within 0.13 meV per atom in nine of ten, but about one magnetic run in fifty ended in another state."}, "notes": ["The hull is built from a list of measured and predicted phases of these elements, in the same method. Most of those were relaxed by a learned potential and then loosely by DFT, which in a few left the potential's cell as it was.", "The formation energy leaves out zero-point energy, which matters with so much hydrogen.", "The cohesive energy is relative to free atoms, and not to free molecules.", "An organic compound can lie far above the hull and still keep, since its bonds change only over high barriers.", "The groups are judged by their atoms' distances, and leave out bonds to metals.", "A label such as C1 counts that element's sites, in the structure's order.", "The formation energy is relative to graphite, H₂ molecules, O₂ molecules, N₂ molecules and Cl₂ molecules.", "Our list of phases has no other structure of this formula, so none was compared.", "In a crystal of molecules, the gap in r²SCAN+rVV10 was typically 35 to 45% narrower than by G₀W₀ in our tests."], "structure": {"cell": {"a": 7.65, "b": 7.99, "c": 13.688, "alpha": 100.44, "beta": 102.77, "gamma": 104.76}, "sites": [["C", "2i", 0.0101, 0.2055, 0.1494], ["C", "2i", 0.0162, 0.0153, 0.2681], ["C", "2i", 0.0819, 0.3793, 0.1325], ["C", "2i", 0.0897, 0.1784, 0.2457], ["C", "2i", 0.1356, 0.1175, 0.8024], ["C", "2i", 0.1432, 0.9293, 0.9228], ["C", "2i", 0.1665, 0.3879, 0.5644], ["C", "2i", 0.2139, 0.0873, 0.8969], ["C", "2i", 0.2163, 0.5132, 0.2066], ["C", "2i", 0.2347, 0.5469, 0.7322], ["C", "2i", 0.2744, 0.694, 0.1881], ["C", "2i", 0.3062, 0.4902, 0.3117], ["C", "2i", 0.3532, 0.3939, 0.575], ["C", "2i", 0.3802, 0.9208, 0.6264], ["C", "2i", 0.4234, 0.5619, 0.7494], ["C", "2i", 0.4887, 0.9894, 0.2663], ["C", "2i", 0.4843, 0.4832, 0.6696], ["H", "2i", 0.02, 0.4034, 0.0589], ["H", "2i", 0.0604, 0.3207, 0.491], ["H", "2i", 0.1321, 0.5748, 0.3766], ["H", "2i", 0.1931, 0.2421, 0.7836], ["H", "2i", 0.2049, 0.9061, 0.9964], ["H", "2i", 0.1836, 0.6054, 0.7936], ["H", "2i", 0.2581, 0.9696, 0.6137], ["H", "2i", 0.3314, 0.7763, 0.6156], ["H", "2i", 0.3642, 0.0339, 0.2514], ["H", "2i", 0.394, 0.3309, 0.5106], ["H", "2i", 0.4428, 0.9905, 0.7945], ["H", "2i", 0.453, 0.9478, 0.5682], ["H", "2i", 0.4781, 0.3656, 0.1759], ["O", "2i", 0.1905, 0.7402, 0.1167], ["O", "2i", 0.2368, 0.3007, 0.3172], ["O", "2i", 0.2718, 0.5944, 0.3911], ["O", "2i", 0.429, 0.8003, 0.2614], ["N", "2i", 0.1064, 0.4617, 0.6411], ["Cl", "2i", 0.1178, 0.9802, 0.3853], ["Cl", "2i", 0.411, 0.2537, 0.9808]], "relaxed_in": "r²SCAN+rVV10", "before_relaxation": {"source": "a measured one from the Crystallography Open Database", "space_group": "P-1", "cell": {"a": 7.718, "b": 8.312, "c": 14.132, "alpha": 99.32, "beta": 103.88, "gamma": 106.46}, "sites": [["C", "2i", 0.0059, 0.2174, 0.1499], ["C", "2i", 0.0124, 0.0288, 0.2621], ["C", "2i", 0.0764, 0.389, 0.1365], ["C", "2i", 0.083, 0.1899, 0.2432], ["C", "2i", 0.1325, 0.1038, 0.8107], ["C", "2i", 0.1408, 0.9166, 0.9235], ["C", "2i", 0.1695, 0.3887, 0.5682], ["C", "2i", 0.2068, 0.0728, 0.9021], ["C", "2i", 0.2097, 0.5184, 0.2089], ["C", "2i", 0.2415, 0.5315, 0.7299], ["C", "2i", 0.2695, 0.6946, 0.1912], ["C", "2i", 0.3016, 0.4939, 0.3112], ["C", "2i", 0.3546, 0.3973, 0.5788], ["C", "2i", 0.3835, 0.9223, 0.6324], ["C", "2i", 0.4288, 0.5471, 0.7473], ["C", "2i", 0.4844, 0.9835, 0.2646], ["C", "2i", 0.4885, 0.4793, 0.6708], ["H", "2i", 0.0271, 0.4106, 0.0749], ["H", "2i", 0.0806, 0.334, 0.5055], ["H", "2i", 0.161, 0.579, 0.38], ["H", "2i", 0.179, 0.2119, 0.7983], ["H", "2i", 0.1928, 0.8998, 0.9861], ["H", "2i", 0.2043, 0.5783, 0.7828], ["H", "2i", 0.2832, 0.9698, 0.6172], ["H", "2i", 0.3307, 0.8018, 0.6301], ["H", "2i", 0.3784, 0.0257, 0.2497], ["H", "2i", 0.3881, 0.3486, 0.5249], ["H", "2i", 0.4503, 0.9995, 0.7855], ["H", "2i", 0.4516, 0.9348, 0.584], ["H", "2i", 0.4849, 0.3967, 0.1894], ["O", "2i", 0.191, 0.735, 0.1195], ["O", "2i", 0.2257, 0.313, 0.3168], ["O", "2i", 0.2752, 0.5944, 0.3891], ["O", "2i", 0.4187, 0.8029, 0.2642], ["N", "2i", 0.11, 0.453, 0.6414], ["Cl", "2i", 0.1074, 0.9943, 0.3779], ["Cl", "2i", 0.3952, 0.2409, 0.9906]]}}, "values": {"formation_energy_eV_per_atom": -0.216, "energy_above_hull_meV_per_atom": 294, "cohesive_energy_eV_per_atom": 5.09, "band_gap_eV": 2.63, "gap_is_direct": false, "least_direct_gap_eV": 2.68, "density_g_per_cm3": 1.59, "volume_Å3_per_atom": 10.32, "magnetic_order": "none", "covalent_groups_of_non_metals_per_formula_unit": {"C17H13Cl2NO4": 1}, "dimensions_of_bonding": 0, "is_polar": false, "nearest_neighbours_Å": {"H–O": 1.01, "C–H": 1.08, "C–O": 1.22, "C–N": 1.34, "C–C": 1.35, "C–Cl": 1.73}, "neighbours": {"C1 and C17": "3 C at 1.38 to 1.52 Å", "C2 and C8": "2 C at 1.38 to 1.40 Å (121 to 122° apart) and 1 Cl at 1.73 to 1.74 Å", "C3, C5, C6, C13 and C15": "1 H at 1.08 to 1.09 Å and 2 C at 1.35 to 1.44 Å (C–C–C 118 to 122°)", "C4": "1 O at 1.34 Å and 2 C at 1.40 Å", "C7 and C10": "1 H at 1.08 to 1.09 Å, 1 N at 1.34 Å and 1 C at 1.38 to 1.39 Å (N–C–C 123°)", "C9": "3 C (1 at 1.35, 1 at 1.48 and 1 at 1.52 Å)", "C11": "2 O at 1.22 and 1.33 Å (124° apart) and 1 C at 1.48 Å", "C12": "2 O at 1.36 and 1.49 Å and 2 C at 1.52 Å", "C14": "3 H at 1.09 Å and 1 C at 1.51 Å", "C16": "2 H at 1.09 Å (108° apart), 1 O at 1.45 Å and 1 C at 1.51 Å (O–C–C 106°)", "H1, H2, H4, H5, H6, H7, H8, H9, H10, H11, H12 and H13": "1 C at 1.08 to 1.09 Å", "H3": "1 O at 1.01 Å, facing 1 N at 1.73 Å (O–H···N 177°)", "O1": "1 C at 1.22 Å", "O2 and O4": "2 C at 1.33 to 1.49 Å (119 to 123° apart)", "O3": "1 H at 1.01 Å and 1 C at 1.36 Å", "N": "2 C at 1.34 Å (118° apart)", "Cl1 and Cl2": "1 C at 1.73 to 1.74 Å"}, "lowest_mixture_of_other_formulas": [{"formula": "C", "share_of_atoms": 0.46}, {"formula": "(H3O)Cl·3H2O", "space_group": "P2_1", "share_of_atoms": 0.378, "formation_energy_eV_per_atom": -1.045, "structure_is_by_analogy": true}, {"formula": "NH4Cl", "space_group": "P-43m", "share_of_atoms": 0.162, "formation_energy_eV_per_atom": -0.706, "structure_is_from": "the Materials Project"}], "energy_above_that_mixture_meV_per_atom": 294}, "measured": ["Measured at an unlisted temperature: a = 7.718 Å, b = 8.312 Å, c = 14.132 Å, α = 99.32°, β = 103.88° and γ = 106.46° (New J. Chem., 2015; COD 7054986). The relaxed volume is 6.6% smaller. In the measured cell, the relaxed fractional coordinates put every atom but H within 0.23 Å of its measured place, and every H within 0.37 Å. A measured place of H is often rough, above all where it was found with X-rays, which hardly see H and put it too near the atom that it is bonded to."], "notes_on_the_results": {"notes": ["DFT reaches this structure both by itself and after a learned potential has taken the relaxation's first steps. No distortion of lower symmetry was looked for, except any that an order of spins or orbitals brings, so the crystal may be unstable against one.", "Its volume ends 7% smaller than in the measured structure from which it began. The calculation leaves out thermal and zero-point expansion.", "The strongest bonds, judged by their lengths, form separate C₁₇H₁₃O₄NCl₂ groups, and the shortest contact between those is H–N at 1.73 Å. Between atoms other than H it is O–N at 2.73 Å.", "No moments survive from a start with parallel spins.", "The band gap is indirect, from the zone-boundary point k = (−0.5, 0.5, 0.5) to the zone-boundary point k = (0, 0.5, 0). The least direct gap lies at the zone-boundary point k = (−0.5, 0.5, 0.5). Here k is in the reciprocal axes of the conventional cell."]}, "run_times": {"relaxation_and_ground_state": ["The learned potential PET-MAD, first guess at the structure, which DFT may not use (74 atoms): 74 s on 4 vCPUs (AMD EPYC).", "r²SCAN+rVV10 single point, 2 runs (74 atoms, 18 k-points, spin-polarised): 35 to 42 s each on 16 vCPUs (Intel Xeon).", "r²SCAN+rVV10 relaxation, 4 runs (74 atoms): from 28 s (18 k-points, 2 steps) to 2.2 min (18 k-points, 16 steps) on 16 vCPUs (Intel Xeon), summing to 4.7 min.", "r²SCAN+rVV10 single point with band energies, 3 runs (74 atoms, 18 k-points): from 24 s (bands at 15 k-points) to 95 s (bands at 75 k-points) on 16 vCPUs (Intel Xeon), summing to 2.8 min.", "Together these used 2.4 vCPU-hours."]}}